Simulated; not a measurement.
{"molecule": "SnF2Cl", "what": "The cross section and rate for the ionisation of chlorodifluorotin by electrons, with its polarisability, in the gas", "formula": "ClF2Sn", "about": "Each species is calculated as one molecule in vacuum, in its lowest form found. Molecules are chosen to fill series, and some have never been made.", "series": ["The ions of MF2Cl, in the gas", "The ions of SnClX2, in the gas", "The ions of SnF2X, in the gas", "The ions of SnFₙCl, in the gas", "The ions of SnF₃₋ₙClₙ, in the gas", "The ions of SnF2Clₙ, in the gas"], "method": {"structure": "The lowest form found of the neutral, a doublet, from starts that the learned potential OrbMol-v2 proposed. It was relaxed in ωB97X-D3(BJ), in PySCF.", "cross_section": "The binary-encounter-Bethe (BEB) model of Kim and Rudd (Phys. Rev. A 50, 3954), a formula with no fitted constant, on the binding and kinetic energies of Hartree–Fock orbitals from PySCF 2.15.1. Those are in def2-TZVP. The level with the largest share (91%) of the orbital that ωB97X-D3(BJ)'s ion lacks is moved to ωB97M-V's vertical ionisation energy, as is any that lies above that, and the others keep Hartree–Fock's energies, which are often too deep. The rates depend strongly on those levels, so they're rougher than the peak. It's the total over all the ions that a collision gives, but leaves out excitation followed by autoionisation. Orbitals of like energies are listed together. Atoms beyond Ne have that basis uncontracted, and SBKJC core potentials, after Huo and Kim (Chem. Phys. Lett. 319, 576). Ionisation from those cores is left out.", "on_G₀W₀'s_levels": "The same sum, on ωB97X-D3(BJ)'s orbitals in that basis, with their binding energies from PySCF's G₀W₀ (density-fitted, by analytic continuation), and with no level moved. Each estimates a band of the photoelectron spectrum, without spin–orbit coupling, though beyond about 20 eV a real band often breaks up into satellites. Levels that DFT puts deeper than 40 eV only keep DFT's energies, and are marked so. A level's make-up is Löwdin's, in the free atoms' orbitals. Each spin has levels of its own, which only roughly stand for the ion's multiplets.", "dipole_and_polarisability": "ωB97M-V without its VV10 term, in PySCF, with all electrons in x2c-TZVPPall and diffuse functions. The polarisability is the electronic part alone, from the dipole in small static fields."}, "checks_against_measurements": ["On 13 measured peak cross sections of main-group molecules (etchants, CO2 and halides of Si, Ga, Ge and Sn), BEB on Hartree–Fock's levels is off by a mean of 1.54 Å² (20.6%), and it misses the limits that were set beforehand (20% in values, 50% in their differences, and 85% of those with the right sign). Its mean signed error is -9.8%, and its largest is 3.71 Å². Its differences between related molecules are 38% off, and 10 of the 11 that are clearly not zero have the right sign. On those 13, BEB on G₀W₀'s levels is off by 22.7%, and misses the limits too. On 7 more (alcohols, oxides of nitrogen and C2H2), which are too few to judge, the two are off by 12.5% and 20.6%, or 16.1% and 19.5% with a rough value for SiMe4.", "The rates, and the cross sections away from the peak, aren't checked.", "On 240 measured photoelectron bands up to 20 eV, of 50 small closed-shell molecules with no metal (matched in order), G₀W₀ is off by a mean of 0.24 eV (1.6%) and at most 1.0 eV, which passes the limit of 3% that was set beforehand. On 58 measured first bands of closed shells, many with heavy atoms, G₀W₀ is off by a mean of 0.15 eV (1.3%) and at most 0.5 eV, which passes the limit of 3% that was set beforehand. Radicals' aren't checked.", "On 16 measured polarisabilities (of hydrides, halides, three metallocenes and OsO4), ωB97M-V is off by a mean of 0.31 Å³ (3.6%), which passes the limit of 6% that was set beforehand, as do its trends. It had no case like this one, so this counts as unchecked."], "vertical_ionisation_energy_eV": {"ωB97M-V": 10.55, "PBE0-D3(BJ)": 10.53, "r²SCAN-D4": 10.48, "B2GP-PLYP-D3(BJ)": 10.54, "CCSD(T)": 10.5}, "Hartree–Fock_orbitals_[binding_eV,kinetic_eV,electrons]": [[11.5, 25.8, 1, "moved to the ionisation energy"], [13.5, 23.4, 4], [14.6, 33.7, 1], [15.8, 39.5, 1], [16.8, 82.9, 3], [17.2, 78.3, 4], [17.5, 75.7, 2], [18.1, 77.6, 1], [19.3, 57.3, 1], [20.3, 53.8, 1], [30.1, 14.3, 2], [41.9, 104.2, 4], [714.9, 1013.5, 4]], "BEB_cross_section_Å²": {"12 eV": 0.0959, "15 eV": 0.525, "20 eV": 1.98, "30 eV": 4.53, "50 eV": 6.86, "70 eV": 7.58, "100 eV": 7.64, "200 eV": 6.41, "500 eV": 3.95, "1000 eV": 2.44}, "its_peak": {"eV": 86, "Å²": 7.69}, "BEB_rate_coefficient_for_Maxwellian_electrons_m³_per_s": {"kT = 2 eV": {"value": 8.2e-17, "with_the_methods'_highest_and_lowest_ionisation_energies": [8.2e-17, 8.4e-17]}, "kT = 3 eV": {"value": 8.6e-16, "with_the_methods'_highest_and_lowest_ionisation_energies": [8.6e-16, 8.7e-16]}, "kT = 5 eV": {"value": 7e-15, "with_the_methods'_highest_and_lowest_ionisation_energies": [7e-15, 7.1e-15]}, "kT = 10 eV": {"value": 4.4e-14, "with_the_methods'_highest_and_lowest_ionisation_energies": [4.4e-14, 4.4e-14]}}, "on_G₀W₀'s_levels": {"G₀W₀_levels_[binding_eV,kinetic_eV,electrons,make-up]": [[10.8, 32.3, 1, "33% Sn 5s, 23% Cl 3p"], [12.7, 25.5, 4, "93% Cl 3p"], [13.9, 52.4, 1, "48% F 2p, 46% Cl 3p"], [14.4, 63.8, 1, "66% F 2p, 30% Cl 3p"], [14.7, 84.4, 4, "99% F 2p"], [15.0, 75.4, 1, "90% F 2p"], [15.2, 64.3, 1, "73% F 2p"], [15.4, 56.1, 1, "59% F 2p, 28% Cl 3p"], [15.4, 74.1, 2, "88% F 2p"], [15.9, 77.4, 1, "90% F 2p"], [17.7, 49.2, 1, "53% F 2p, 27% Sn 5s"], [18.2, 45.0, 1, "47% F 2p, 34% Sn 5s"], [25.6, 14.5, 2, "87% Cl 3s"], [35.8, 104.8, 4, "91% F 2s"], [673.3, 1012.9, 4, "100% F 1s", "DFT's"]], "BEB_cross_section_Å²": {"12 eV": 0.0657, "15 eV": 0.664, "20 eV": 2.59, "30 eV": 5.44, "50 eV": 8.0, "70 eV": 8.74, "100 eV": 8.76, "200 eV": 7.28, "500 eV": 4.46, "1000 eV": 2.75}, "its_peak": {"eV": 84, "Å²": 8.84}, "BEB_rate_coefficient_for_Maxwellian_electrons_m³_per_s": {"kT = 2 eV": 9.8e-17, "kT = 3 eV": 1.1e-15, "kT = 5 eV": 8.8e-15, "kT = 10 eV": 5.3e-14}, "agreement": "Its first level, at 10.80 eV, is 2% above ωB97M-V's vertical ionisation energy. Its peak is 15% above that on Hartree–Fock's levels, and its rate at kT = 3 eV is 26% above theirs."}, "in_ωB97M-V": {"dipole_moment_D": 2.85, "mean_polarisability_Å³": 7.81}, "atoms_in_ωB97X-D3(BJ)_Å": "Sn 0.000 0.000 0.000; F 1.477 -0.950 -0.759; F 0.655 1.789 0.167; Cl -0.336 -0.820 2.132", "run_times": ["ωB97X-D3(BJ) relaxations of a neutral species, with its vibrations, and its single points in four functionals and with spin–orbit coupling, and its ions at that structure, its Hartree–Fock orbitals and its dipole in small fields, in PySCF (4 atoms): 328 s on 4 vCPUs (AMD EPYC).", "ωB97X-D3(BJ) single points of a neutral and its cation, with the neutral's Hartree–Fock orbitals and G0W0 levels, in PySCF (4 atoms): 67 s on 4 vCPUs (Intel Xeon)."]}